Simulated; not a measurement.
{"formula": "EuTiO3", "space_group": "Pm-3m", "property": "a calculation that gave no result", "of": "the paramagnet's gap, local moments and mass enhancement, from its d electrons' repulsion", "method": {"name": "DFT+DMFT, starting from the crystal as relaxed in r²SCAN", "program": "Quantum ESPRESSO 7.5", "settings": {"double_counting": "following", "kelvin": 600, "anion_u": true}, "in_general": "Dynamical mean-field theory solves open d shells' density–density repulsion by quantum Monte Carlo, without magnetic order, spin–orbit coupling or correlations between atoms. It starts from DFT, with a fixed U lowering anions' p levels. U is from linear response (±0.5 eV), and J 70% of the atom's. Gaps are mostly within 1 eV of measurement (Fe₂O₃'s is nearly doubled), γ within about threefold. Some Mott insulators stay metallic. Its bands are r²SCAN's, or PBEsol's if that loop fails, lets a d count run away or loses a high spin. In our tests its gaps on r²SCAN's and PBEsol's bands differed by up to about 0.8 eV, either way. On r²SCAN's its γ was lower in 9 of 10 metals, typically by 15%, and so further below measurement in 8. On r²SCAN's bands over a third of the high-spin oxides of Mn, Fe and Co didn't settle, and so got no values. On PBEsol's, the fluoride MnF₂'s gap is 2 to 4 eV too narrow. Quantum ESPRESSO gives the bands and U. TRIQS gives the orbitals and lattice sums, and w2dynamics the Monte Carlo, which TRIQS repeats. Our own scripts run the loop, fit the self-energy, and derive gaps, masses and γ."}, "notes": ["Its times may leave out other runs that it had begun."], "structure": {"cell": {"a": 3.899}, "sites": [["Eu", "1a", 0, 0, 0], ["Ti", "1b", 0.5, 0.5, 0.5], ["O", "3c", 0, 0.5, 0.5]], "relaxed_in": "r²SCAN", "starting_structure": "a measured one from the Crystallography Open Database"}, "notes_on_the_results": {"notes": ["In PBEsol without spin, the d shell of Ti has under 0.15 states in the nearest 1.5 eV of the filled bands or of the empty ones. That is this method's cut-off, so it finds no open shell to correlate. Eu is taken as divalent, as its moment in the ground state suggests, and Sr's pseudopotential, which has no 4f levels, stands in for it."]}, "run_times": {"this_calculation": ["Quantum ESPRESSO, PBEsol ground state with its orbital projections (5 atoms): 6 s on 16 vCPUs (AMD EPYC)."]}}